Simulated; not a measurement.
{"formula": "Hf4SnTe5", "space_group": "C2/m", "property": "band gap", "method": {"name": "HSE06, without phonons or spin–orbit coupling, but for the values that name the coupling", "program": "dft", "known_error": "In our tests HSE06 closed several narrow gaps, of up to 0.3 eV, and an optical one of 0.75 eV. A zero can also be false where the real crystal has a lower symmetry."}, "notes": ["The calculation keeps the crystal's symmetry, so it could miss a gap that needs orbitals or charges to order, or atoms to pair."], "values": {"band_gap_eV": 0.0, "band_gap_with_spin_orbit_eV": 0.0}, "structure": {"cell": {"a": 17.508, "b": 3.993, "c": 8.198, "beta": 101.69}, "sites": [["Hf", "4i", 0.1663, 0, 0.0773], ["Hf", "4i", 0.5036, 0, 0.2439], ["Sn", "2a", 0, 0, 0], ["Te", "2c", 0, 0, 0.5], ["Te", "4i", 0.3325, 0, 0.1836], ["Te", "4i", 0.3314, 0, 0.6673]], "relaxed_in": "r²SCAN+rVV10", "starting_structure": "a guess, made by putting other elements into a known structure and scaling its cell"}, "ground_state": {"method": "r²SCAN+rVV10", "program": "dft", "energy_above_hull_meV_per_atom": 113, "band_gap_eV": 0.0, "band_gap_with_spin_orbit_eV": 0.0, "magnetic_order": "none"}, "notes_on_the_results": {"notes": ["When HSE06 is made self-consistent with spin–orbit coupling, there is still no gap."]}, "run_times": {"this_property": ["HSE06 single point with band energies (10 atoms, 64 k-points, bands at 10 k-points): 38 s on 16 vCPUs (AMD EPYC).", "r²SCAN+SOC single point with band energies (10 atoms, 108 k-points, with a search for the band edges over many further k-points): 47 s on 16 vCPUs (AMD EPYC).", "HSE06+SOC single point with band energies (10 atoms, 64 k-points, bands at 5 k-points): 6.7 min on 32 vCPUs (Intel Xeon).", "r²SCAN single point (10 atoms, 36 k-points): 17 s on 4 vCPUs (Intel Xeon).", "r²SCAN single point (10 atoms, 360 k-points): 25 s on 16 vCPUs (Intel Xeon).", "r²SCAN single point with band energies (10 atoms, 160 k-points, bands at 239 k-points): 13 s on 16 vCPUs (AMD EPYC).", "Together these used 4.2 vCPU-hours."]}}